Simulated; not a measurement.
{"formula": "Ga3AlP4", "space_group": "P-43m", "property": "a dopant's or impurity's charge states, levels and formation energy", "of": {"defect": "Ru on Ga's site"}, "series": ["Guests on Ga's site in Ga3AlP4 (P-43m)", "Ru on Ga's site in different crystals"], "results": {"r²SCAN": {"method": {"name": "r²SCAN supercell at one k-point, searched from several starting structures in PBEsol, corrected for its size, and set against HSE06's band edges, with the energies of the states that are stable or nearly so from a larger supercell of 96 atoms", "program": "VASP 6.6.1 for the supercells and the alignment of the band edges, and our DFT code for the host's permittivities, gap in HSE06 and competing phases, with our own scripts for the search, the relaxations and the size correction", "known_error": "As it's run here, against 33 measured levels of 4d and 5d metals on a site (21 in Si or Ge), this method was 0.18 eV off on average, or 14% of the gap (35% at worst), and mostly too high, where guessing mid-gap is 26% off. Any that it didn't find in the gap (5) count as at its edge. That passed our mark. The tests of the method as it's run here weren't blind: the calculation, and our rules for which values count, were refined after results on those cases had been seen, though nothing was fitted to them. Formation energies were checked only for 8 interstitial 3d metals in Si, and were 0.43 eV (16%) from measured ones on average, and mostly too low.", "formation_energies": "They are VASP's, all lowered by 0.03 eV, which is our DFT code's difference from it on single points at a charge of 0, each with its own elements. That is because VASP's PAW files here are lighter."}, "values": {"host_band_gap_in_HSE06_eV": 2.29, "stable_charges": [1, 0, -1, -2], "transition_levels": [{"charges": "+1/0", "above_valence_band_eV": 0.94, "below_conduction_band_eV": 1.35}, {"charges": "0/-1", "above_valence_band_eV": 1.53, "below_conduction_band_eV": 0.75}, {"charges": "-1/-2", "above_valence_band_eV": 2.04, "below_conduction_band_eV": 0.25}], "formation_energy_with_fermi_level_at_valence_band_top_eV": {"+2": 1.95, "+1": 1.42, "0": 2.35, "-1": 3.89, "-2": 5.92, "-3": 8.76}, "formation_energy_with_fermi_level_in_mid_gap_eV": 2.35, "growth_for_these_energies": {"favours_the_defect": "most", "chemical_potentials_from_elements_at_0_K_eV": {"Ru": -0.7, "Ga": -0.37}, "in_equilibrium_with": ["solid GaP from the Materials Project", "solid RuP₂ from the Materials Project", "solid AlP from the Materials Project", "solid Ru₂Al₃ from the Materials Project"]}, "unpaired_electrons": {"+1": 0, "0": 1, "-1": null, "-2": 3}, "capture_of_a_carrier": {"charge_before": 1, "captures": "electron", "zero_phonon_line_eV": 1.35, "relaxation_energy_eV": 0.21, "mean_phonon_energy_meV": 31, "huang_rhys_factor": 6.7, "classical_barrier_to_nonradiative_capture_eV": 1.58, "emission_peak_if_radiative_eV": 1.14, "emission_width_at_300_K_eV": 0.26}}, "bader_charges": {"method": "Bader's partition of r²SCAN's density in our DFT code, on VASP's structures and spins, in units of e. They are usually much smaller than formal charges.", "by_the_cell's_charge": {"+1": {"guest": 0.23, "atom_that_it_replaces": 0.92, "nearest_neighbours": [{"element": "P", "count": 4, "mean_charge": -0.95, "in_the_perfect_crystal": -1.24}]}, "0": {"guest": 0.21, "atom_that_it_replaces": 0.92, "nearest_neighbours": [{"element": "P", "count": 4, "mean_charge": -1.03, "in_the_perfect_crystal": -1.24}]}, "−1": {"guest": 0.17, "atom_that_it_replaces": 0.92, "nearest_neighbours": [{"element": "P", "count": 4, "mean_charge": -1.11, "in_the_perfect_crystal": -1.24}]}, "−2": {"guest": 0.1, "atom_that_it_replaces": 0.92, "nearest_neighbours": [{"element": "P", "count": 4, "mean_charge": -1.18, "in_the_perfect_crystal": -1.24}]}}}, "second_code": {"method": "Our DFT code repeated the stable states in r²SCAN as single points on VASP's structures and spins, with its own PAW files and its own energies of the elements. It then searched each for a lower electronic state, with the spin free and the atoms held. The structures, the band edges, any change in a larger supercell and any hydrogen-like estimate are taken from the first calculation, so those aren't checked.", "levels_above_valence_band": {"(+1/0)": {"VASP_eV": 0.94, "dft_eV": 0.93, "difference_as_percent_of_the_gap": 0.0}, "(0/−1)": {"VASP_eV": 1.53, "dft_eV": 1.52, "difference_as_percent_of_the_gap": -0.4}, "(−1/−2)": {"VASP_eV": 2.04, "dft_eV": 2.02, "difference_as_percent_of_the_gap": -0.5}}, "formation_energy_from_the_elements_in_mid_gap": {"VASP_eV": 2.05, "dft_eV": 2.02, "difference_as_percent": -1.4}, "search_by_charge": {"+1": "It found no state more than 0.05 eV lower.", "0": "It found no state more than 0.05 eV lower.", "−1": "It found no state more than 0.05 eV lower.", "−2": "It found no state more than 0.05 eV lower."}}, "g0w0": {"method": "Our DFT code ran G₀W₀ from r²SCAN, without spin–orbit coupling, on the host's own cell, with a k-mesh of 3×3×3, and on the defect's closed shells, with the supercell's 48 sites and one k-point. A closed shell's quasiparticle gives the level with the atoms held, and our own code corrects that for the cell's size, taking its charge as a point. VASP's energy of the relaxation that follows is added where an electron leaves, and subtracted where one arrives. A level that takes several electrons at once is the mean of its steps. These levels weren't converged in the cell's size or checked against measurements, and a d or f level can depend strongly on the functional from which G₀W₀ starts.", "host's_gap_eV": 2.5, "levels": {"(+1/0)": {"r²SCAN's_level_as_percent_of_HSE06's_gap": 41, "G₀W₀'s_level_above_its_valence_band_eV": 1.03, "as_percent_of_its_gap": 41, "steps": [{"from_charge": 1, "to_charge": 0, "G₀W₀'s_level_with_the_atoms_held_eV": 1.2, "r²SCAN's_relaxation_energy_eV": 0.21, "change_in_a_larger_supercell_eV": 0.04}]}}}}, "HSE06": {"method": {"name": "HSE06 supercell at one k-point, with the atoms relaxed from where r²SCAN left them after a search in PBEsol, and corrected for its size, with r²SCAN's changes of energy in a larger supercell of 96 atoms", "program": "Our DFT code, after the semilocal runs in VASP 6.6.1, with our own scripts for the search, the relaxations and the size correction", "known_error": "As it's run here, against 33 measured levels of 4d and 5d metals on a site (21 in Si or Ge), this method was 0.12 eV off on average, or 10% of the gap (32% at worst), and mostly too high, where guessing mid-gap is 26% off. Any that it didn't find in the gap (6) count as at its edge. That passed our mark. The tests of the method as it's run here weren't blind: the calculation, and our rules for which values count, were refined after results on those cases had been seen, though nothing was fitted to them."}, "values": {"host_band_gap_eV": 2.29, "stable_charges": [1, 0, -1, -2], "transition_levels": [{"charges": "+1/0", "above_valence_band_eV": 0.85, "below_conduction_band_eV": 1.44}, {"charges": "0/-1", "above_valence_band_eV": 1.47, "below_conduction_band_eV": 0.82}, {"charges": "-1/-2", "above_valence_band_eV": 2.01, "below_conduction_band_eV": 0.28}], "capture_of_a_carrier": {"charge_before": 1, "captures": "electron", "zero_phonon_line_eV": 1.44, "relaxation_energy_eV": 0.21, "mean_phonon_energy_meV": 33, "huang_rhys_factor": 6.5, "classical_barrier_to_nonradiative_capture_eV": 1.74, "emission_peak_if_radiative_eV": 1.22, "emission_width_at_300_K_eV": 0.26}}}, "DD-RSH-CAM": {"method": {"name": "DD-RSH-CAM supercell at one k-point, with the atoms relaxed from where r²SCAN left them after a search in PBEsol, and corrected for its size, with r²SCAN's changes of energy in a larger supercell of 96 atoms", "program": "Our DFT code, after the semilocal runs in VASP 6.6.1, with our own scripts for the search, the relaxations and the size correction", "known_error": "As it's run here, against 31 measured levels of 4d and 5d metals on a site (21 in Si or Ge), this method was 0.17 eV off on average, or 13% of the gap (32% at worst), and mostly too high, where guessing mid-gap is 25% off. Any that it didn't find in the gap (6) count as at its edge. That passed our mark. It gave no value for 2 more. The tests of the method as it's run here weren't blind: the calculation, and our rules for which values count, were refined after results on those cases had been seen, though nothing was fitted to them."}, "values": {"host_band_gap_eV": 2.37, "stable_charges": [1, 0, -1, -2], "transition_levels": [{"charges": "+1/0", "above_valence_band_eV": 0.9, "below_conduction_band_eV": 1.47}, {"charges": "0/-1", "above_valence_band_eV": 1.5, "below_conduction_band_eV": 0.87}, {"charges": "-1/-2", "above_valence_band_eV": 2.02, "below_conduction_band_eV": 0.35}], "capture_of_a_carrier": {"charge_before": 1, "captures": "electron", "zero_phonon_line_eV": 1.47, "relaxation_energy_eV": 0.23, "mean_phonon_energy_meV": 34, "huang_rhys_factor": 6.8, "classical_barrier_to_nonradiative_capture_eV": 1.67, "emission_peak_if_radiative_eV": 1.24, "emission_width_at_300_K_eV": 0.27}}}}, "agreement": "The functionals r²SCAN, HSE06 and DD-RSH-CAM agree that this defect can turn positive (a donor level) or negative (an acceptor level), and that it is stable at a charge of +1, 0, −1 and −2. A level counts here however deep it is, and needn't dope the crystal. Of the levels that can be compared, (+1/0) differs most: r²SCAN, HSE06 and DD-RSH-CAM put it 41%, 37% and 38% of the way up their gaps, and differ by 4% of the gap. These results aren't independent: the hybrids start from r²SCAN's structures and spins, or from each other's, and try no other charge, and r²SCAN takes HSE06's band edges.", "formation_energy_from_the_elements_in_mid_gap": {"about": "The guest comes from its element at 0 K, and any atom that it replaces returns to its own, so no compound limits their chemical potentials. The Fermi level is in the middle of HSE06's gap, and each method has its own lowest charge there. The elements have r²SCAN's structures and magnetic orders in each method, but for weak moments and moves worth under 0.05 eV, and any change that r²SCAN found in a larger supercell is added in each. Unless it's noted otherwise, the r²SCAN and rev-vdW-DF2 values are VASP's, shifted by our DFT code's difference from it on single points in r²SCAN. The HSE06 value comes from the same code and supercells as its levels, with no dispersion forces. The rev-vdW-DF2 value comes from single points in VASP on r²SCAN's structures and spins, at each charge within 0.5 eV of the lowest in r²SCAN. HSE06's and rev-vdW-DF2's formation energies haven't been checked against measurements. HSE06's value rests on elemental Ru, and a hybrid is poorly suited to a metal with partly filled d bands.", "r²SCAN": {"program": "VASP, shifted towards our DFT code", "charge": 0, "energy_eV": 2.02}, "HSE06": {"program": "our DFT code", "charge": 0, "energy_eV": 1.83, "by_charge_with_fermi_level_at_valence_band_top_eV": {"+1": 0.98, "0": 1.83, "−1": 3.3, "−2": 5.31}}, "rev-vdW-DF2": {"program": "VASP, shifted towards our DFT code", "charge": 0, "energy_eV": 2.1}, "agreement": {"on_the_sign": "they agree", "spread_eV": 0.27, "spread_as_percent_of_the_mean_size": 14}}, "explaining_quantities": {"about": "These are for the first supercell, and the charges that came out stable, except those whose energy is only an estimate. Each functional relaxes from the last one's structure, and stops once it's predicted to gain under 8 meV more (16 in r²SCAN, after its first step), so distances may be a few hundredths of an Å off its own minimum, or still the last one's. One k-point can split bonds that should be equal, by as much as 6% for a soft centre in a narrow gap, and so a splitting of that size doesn't show a real distortion. A guest's move off its site may be false too. Orbitals are Kohn–Sham ones at the supercell's one k-point, which misses the band edges, and count from that functional's own valence-band top with no correction for the cell's charge, so they aren't transition levels. The nearest atoms needn't all be bonded.", "host_band_edges_on_r²SCAN's_structure_with_the_mean_potentials_aligned": {"r²SCAN": {"valence_band_top_eV": 0.0, "conduction_band_bottom_eV": 1.89}, "HSE06": {"valence_band_top_eV": -0.26, "conduction_band_bottom_eV": 2.03}}, "host_static_permittivity_in_r²SCAN_principal_values": [10.9, 10.9, 10.9], "r²SCAN": {"moments_and_shares": "within VASP's atomic spheres", "nearest_atoms_of_the_replaced_atom_Å": {"P": [2.36, 2.36, 2.36, 2.36]}, "by_charge": {"+1": {"nearest_atoms_Å": {"P": [2.28, 2.29, 2.29, 2.3]}, "guest_off_its_site_Å": 0.01, "largest_move_of_a_host_atom_Å": 0.08, "the_cell's_moment_μB": 0, "highest_filled_orbital": {"eV": -0.44, "percent_on_the_guest": 47}, "lowest_empty_orbital": {"eV": 0.91, "percent_on_the_guest": 55}}, "0": {"nearest_atoms_Å": {"P": [2.29, 2.29, 2.31, 2.31]}, "guest_off_its_site_Å": 0.1, "largest_move_of_a_host_atom_Å": 0.13, "the_cell's_moment_μB": 1, "moment_on_the_guest_μB": 0.49, "highest_filled_orbital": {"eV": 0.68, "percent_on_the_guest": 53}, "lowest_empty_orbital": {"eV": 1.24, "percent_on_the_guest": 57}}, "-1": {"is_settled": false, "nearest_atoms_Å": {"P": [2.31, 2.31, 2.31, 2.31]}, "guest_off_its_site_Å": 0.01, "largest_move_of_a_host_atom_Å": 0.1, "the_cell's_moment_μB": 2, "moment_on_the_guest_μB": 1.04, "highest_filled_orbital": {"eV": 1.01, "percent_on_the_guest": 56}, "lowest_empty_orbital": {"eV": 1.44, "percent_on_the_guest": 57}}, "-2": {"nearest_atoms_Å": {"P": [2.32, 2.32, 2.32, 2.32]}, "guest_off_its_site_Å": 0.01, "largest_move_of_a_host_atom_Å": 0.06, "the_cell's_moment_μB": 3, "moment_on_the_guest_μB": 1.54, "highest_filled_orbital": {"eV": 1.26, "percent_on_the_guest": 57}, "lowest_empty_orbital": {"eV": 2.07, "percent_on_the_guest": 51}}}}, "HSE06": {"moments_and_shares": "Hirshfeld's and Voronoi's, in our DFT code", "nearest_atoms_of_the_replaced_atom_Å": {"P": [2.36, 2.36, 2.36, 2.36]}, "by_charge": {"+1": {"nearest_atoms_Å": {"P": [2.27, 2.27, 2.27, 2.28]}, "guest_off_its_site_Å": 0.01, "largest_move_of_a_host_atom_Å": 0.1, "the_cell's_moment_μB": 0, "highest_filled_orbital": {"eV": -0.58, "percent_on_the_guest": 17}, "lowest_empty_orbital": {"eV": 1.38, "percent_on_the_guest": 34}}, "0": {"nearest_atoms_Å": {"P": [2.28, 2.28, 2.3, 2.3]}, "guest_off_its_site_Å": 0.11, "largest_move_of_a_host_atom_Å": 0.15, "the_cell's_moment_μB": 1, "moment_on_the_guest_μB": 0.52, "highest_filled_orbital": {"eV": 0.52, "percent_on_the_guest": 30}, "lowest_empty_orbital": {"eV": 1.75, "percent_on_the_guest": 35}}, "-1": {"nearest_atoms_Å": {"P": [2.31, 2.31, 2.31, 2.31]}, "guest_off_its_site_Å": 0.01, "largest_move_of_a_host_atom_Å": 0.11, "the_cell's_moment_μB": 2, "moment_on_the_guest_μB": 1.14, "highest_filled_orbital": {"eV": 0.88, "percent_on_the_guest": 33}, "lowest_empty_orbital": {"eV": 1.95, "percent_on_the_guest": 34}}, "-2": {"nearest_atoms_Å": {"P": [2.33, 2.33, 2.33, 2.33]}, "guest_off_its_site_Å": 0.01, "largest_move_of_a_host_atom_Å": 0.06, "the_cell's_moment_μB": 3, "moment_on_the_guest_μB": 1.7, "highest_filled_orbital": {"eV": 1.16, "percent_on_the_guest": 34}, "lowest_empty_orbital": {"eV": 2.6, "percent_on_the_guest": 16}}}}, "DD-RSH-CAM": {"moments_and_shares": "Hirshfeld's and Voronoi's, in our DFT code", "nearest_atoms_of_the_replaced_atom_Å": {"P": [2.37, 2.37, 2.37, 2.37]}, "by_charge": {"+1": {"nearest_atoms_Å": {"P": [2.26, 2.26, 2.26, 2.26]}, "guest_off_its_site_Å": 0.01, "largest_move_of_a_host_atom_Å": 0.12, "the_cell's_moment_μB": 0, "highest_filled_orbital": {"eV": -0.61, "percent_on_the_guest": 10}, "lowest_empty_orbital": {"eV": 1.56, "percent_on_the_guest": 33}}, "0": {"nearest_atoms_Å": {"P": [2.28, 2.28, 2.29, 2.29]}, "guest_off_its_site_Å": 0.11, "largest_move_of_a_host_atom_Å": 0.16, "the_cell's_moment_μB": 1, "moment_on_the_guest_μB": 0.58, "highest_filled_orbital": {"eV": 0.46, "percent_on_the_guest": 27}, "lowest_empty_orbital": {"eV": 1.91, "percent_on_the_guest": 33}}, "-1": {"nearest_atoms_Å": {"P": [2.31, 2.31, 2.31, 2.31]}, "guest_off_its_site_Å": 0.0, "largest_move_of_a_host_atom_Å": 0.12, "the_cell's_moment_μB": 2, "moment_on_the_guest_μB": 1.26, "highest_filled_orbital": {"eV": 0.79, "percent_on_the_guest": 30}, "lowest_empty_orbital": {"eV": 2.09, "percent_on_the_guest": 33}}, "-2": {"nearest_atoms_Å": {"P": [2.33, 2.33, 2.34, 2.34]}, "guest_off_its_site_Å": 0.01, "largest_move_of_a_host_atom_Å": 0.06, "the_cell's_moment_μB": 3, "moment_on_the_guest_μB": 1.86, "highest_filled_orbital": {"eV": 1.06, "percent_on_the_guest": 31}, "lowest_empty_orbital": {"eV": 2.77, "percent_on_the_guest": 6}}}}}, "structure": {"host": {"relaxed_in": "r²SCAN", "relaxed_by": "our DFT code", "cell": {"a": 5.459}, "sites": [["Ga", "3c", 0, 0.5, 0.5], ["Al", "1a", 0, 0, 0], ["P", "4e", 0.25, 0.25, 0.25]], "starting_structure": "an ordered model of a disordered alloy, made by putting other elements into a structure from the Materials Project or the Crystallography Open Database and relaxing it with the learned potential PET-OMat"}, "defect_in_r²SCAN": {"supercell_vectors_Å": [[-5.459, -5.459, 5.459], [-5.459, 5.459, 5.459], [-5.459, 0.0, -10.919]], "the_16_nearest_atoms_from_the_guest_by_charge_Å": {"+1": [["P", 1.32, 1.32, 1.31], ["P", -1.31, 1.32, -1.33], ["P", 1.33, -1.32, -1.32], ["P", -1.33, -1.33, 1.32], ["Al", 0.04, -2.73, 2.72], ["Al", -0.03, -2.72, -2.73], ["Ga", -2.72, -2.73, -0.04], ["Al", -0.02, 2.73, 2.73], ["Ga", 2.73, -2.73, 0.02], ["Ga", -2.73, 2.73, 0.02], ["Ga", -2.73, 0.03, 2.73], ["Ga", 2.74, -0.03, 2.72], ["Ga", -2.73, -0.03, -2.74], ["Al", 0.03, 2.73, -2.74], ["Ga", 2.75, 2.73, -0.04], ["Ga", 2.74, 0.03, -2.74]], "0": [["P", 1.29, 1.39, 1.29], ["P", -1.29, 1.39, -1.29], ["P", 1.4, -1.19, -1.39], ["P", -1.4, -1.19, 1.39], ["Al", 0.0, -2.6, -2.72], ["Al", 0.0, -2.6, 2.72], ["Ga", -2.73, -2.6, 0.0], ["Ga", 2.73, -2.6, 0.0], ["Ga", -2.71, 0.09, -2.71], ["Ga", 2.72, 0.09, 2.71], ["Al", 0.01, 2.81, -2.71], ["Al", -0.01, 2.81, 2.71], ["Ga", 2.71, 2.8, -0.01], ["Ga", -2.71, 2.8, 0.01], ["Ga", 2.77, 0.12, -2.78], ["Ga", -2.77, 0.12, 2.78]], "-1, not settled": [["P", 1.36, -1.27, -1.37], ["P", -1.37, 1.27, -1.37], ["P", -1.37, -1.27, 1.36], ["P", 1.36, 1.27, 1.37], ["Al", -0.01, -2.68, 2.71], ["Ga", 2.71, 2.68, 0.01], ["Ga", -2.71, 2.68, -0.02], ["Al", 0.01, 2.68, 2.71], ["Al", -0.01, 2.68, -2.71], ["Al", 0.01, -2.68, -2.71], ["Ga", 2.72, -2.68, -0.03], ["Ga", -2.72, -2.68, 0.02], ["Ga", 2.76, 0.01, 2.75], ["Ga", -2.76, 0.01, -2.76], ["Ga", -2.77, -0.02, 2.75], ["Ga", 2.77, -0.02, -2.76]], "-2": [["P", 1.34, 1.35, 1.34], ["P", 1.34, -1.34, -1.34], ["P", -1.34, 1.35, -1.34], ["P", -1.34, -1.34, 1.34], ["Ga", -2.71, 0.05, -2.71], ["Ga", -2.71, -0.04, 2.71], ["Al", 0.02, 2.72, 2.7], ["Al", -0.02, 2.72, -2.7], ["Ga", 2.71, 0.05, 2.71], ["Ga", 2.72, -0.04, -2.71], ["Al", 0.03, -2.71, -2.71], ["Ga", -2.71, 2.72, -0.03], ["Al", -0.03, -2.71, 2.71], ["Ga", 2.71, 2.72, 0.03], ["Ga", 2.72, -2.72, -0.05], ["Ga", -2.72, -2.72, 0.05]]}}}, "notes": {"on all the methods": ["Charges from +3 to −3 were calculated, in a supercell of 48 atoms whose images lie 9.5 Å apart. There, at one mean-value k-point, away from Γ, VASP relaxed 46 defect structures with PBEsol, and then, with r²SCAN, the best at each charge that the defect held. A relaxation stops, often at its first step in the second functional, once it is predicted to gain under 4 meV more in the first or 8 meV in the second (16 after its first step), and that gain is counted. One that runs out of steps may have up to 50 meV left. The size correction (after Kumagai and Oba) uses a static permittivity of 10.9. Of the structures in PBEsol, 16 began from random distortions, at charges of +1, 0, −1 and −2. Where PBEsol left other forms near the best there, the lowest few were relaxed in r²SCAN too. That stage found no clearly lower state that is counted.", "Only the nearest neighbours are listed, so longer bonds may be left out.", "Every value leaves out spin–orbit coupling, which in r²SCAN narrows the host's gap by 0.02 eV (1%).", "The host was relaxed with its symmetry kept. On a coarser k-mesh that both codes took, VASP's gap with the supercell's PAW files differs from our DFT code's in HSE06 by +0.000 eV (+0.0%), and in DD-RSH-CAM by +0.007 eV (+0.3%).", "DD-RSH-CAM's share of exact exchange comes from the electronic permittivity in r²SCAN, and wasn't made self-consistent. Fitted to the screening in the random-phase approximation on r²SCAN's bands, its inverse range is 1.25 Å⁻¹.", "The search can still miss a lower structure. In 91 settled defects of a random sample, twelve further random starting structures at each charge that they held lowered the least energy at some Fermi level by over 0.1 eV in 11, in r²SCAN's first supercell. The median of those falls was 0.4 eV (17% of the gap), and the largest 1.9 eV. Counting unstable charges too, 27 of 424 states fell by over 0.1 eV. This record's values include no such further random structures.", "To scale any error here, 0.1 eV is 4.4% of this crystal's gap in HSE06. The tests and other runs of ours that the methods' notes cite mostly used earlier builds of the programs."], "on r²SCAN": ["Aligned by the mean electrostatic potential, HSE06's valence-band top lies 0.26 eV below r²SCAN's, and its conduction-band bottom 0.14 eV above r²SCAN's, whose gap is 1.89 eV with the supercell's settings. Unless it is said below, a deep level stays put while those edges move, so its depth changes by that edge's shift.", "With r²SCAN, VASP also relaxed the states that are stable or nearly so in a larger supercell, of 96 atoms whose images lie 13.4 Å apart, and corrected them likewise. That changed their energies by −0.22 eV at +1, −0.18 eV at 0, −0.17 eV at −1 and −0.12 eV at −2. The results include those changes, while the structures and the relaxation that follows a capture are the first cell's. Any other charge takes the change of the nearest one that was repeated. Counting from the valence-band top, the first cell alone gave (+1/0) at 0.90 eV; (0/−1) at 1.52 eV; (−1/−2) at 1.99 eV. A still larger cell might move the formation energy by up to as much again, either way.", "At a charge of −1, with two unpaired electrons and 76% of the atoms' spin on one Ru, it has 4 P at 2.31 Å, where Ga had 4 P at 2.36 Å. At a charge of −2, with three unpaired electrons and 76% of the atoms' spin on one Ru, it has 4 P at 2.32 Å, where Ga had 4 P at 2.36 Å. At a charge of 0, with one unpaired electron and 68% of the atoms' spin on one Ru, it has 4 P at 2.30 Å, where Ga had 4 P at 2.36 Å. At a charge of +1, it has 4 P at 2.29 Å, where Ga had 4 P at 2.36 Å.", "These energies put the crystal 3 meV per atom above its competing phases of other formulas, which is within the functional's error, so it is taken as level with them, which narrows the chemical potentials' range or fixes them.", "At a charge of +1 the defect can capture an electron from the conduction-band bottom, which frees 1.35 eV. The atoms then move, by 1.9 amu^½ Å in mass-weighted distance, and give 0.21 eV to phonons, so the emission peaks at 1.14 eV. Of that relaxation, 0.04 eV is the correction for the cell's size, mostly for the ions' polarisation beyond it. The motion and its forces are only those within the cell. By the forces that set off that motion, the phonons' mean energy is 31 meV, and so the Huang–Rhys factor is 6.7. That makes the band 0.19 eV wide at half its height in the cold, and 0.26 eV at 300 K. The two states' parabolas cross 1.6 eV up, which is the classical barrier to capture without light. Any error in HSE06's gap passes into these energies. Stiff modes rule the phonons' mean energy, so the Huang–Rhys factor is a lower bound. This isn't the light of a transition within Ru's own d or f shells, which wasn't calculated. In our tests of an earlier version of this method in GaN, emission peaks were 0.15 to 0.9 eV too low, or 4 to 26% of its gap.", "Where Ru has a partly filled d or f shell, its levels are less sure, since r²SCAN misplaces such a shell. The spin isn't settled, since in the first supercell, with no unpaired electrons the charge of −1 lies only about 0.07 eV higher than with two. That near the conduction-band bottom, and at so high a charge, (−1/−2) may not lie in the gap at all, given the error of the correction for the cell's size.", "With the Fermi level at the valence-band top, the formation energy is 2.76 eV at a charge of +3. By these runs that charge is never stable, and in a larger cell the defect may not keep it.", "The chemical potentials rest on energies at 0 K in r²SCAN, by our DFT code, of the elements, the host and any competing phases, each relaxed within its symmetry and searched for lower magnetic states in small cells. Those phases were picked from lists of known and predicted crystals by earlier calculations and learned potentials' estimates, so one may have been missed. Unmeasured cells that seem to be only the host with a little of the guest weren't counted."], "on HSE06": ["Our DFT code then relaxed the perfect cell and eight of the defect's structures in HSE06, on the same lattice. The perfect cell's atoms hardly moved. The valence-band top and the gap of 2.29 eV are HSE06's by our DFT code for the crystal's own cell, whose atoms were relaxed likewise, but on a k-mesh and with its symmetry kept. That hardly changed the gap.", "At each structure's end our DFT code searched for a lower electronic state, with the net spin free. The atoms were held in that search, so it can miss a state that is lower only once they have moved. For the states that count it found none more than 0.03 eV lower.", "With r²SCAN, VASP also relaxed the states that are stable or nearly so in a larger supercell, of 96 atoms whose images lie 13.4 Å apart, and corrected them likewise. That changed their energies by −0.22 eV at +1, −0.18 eV at 0, −0.17 eV at −1 and −0.12 eV at −2. HSE06 wasn't run in that cell, and its energies at those charges are given the same changes. Any other charge takes the change of the nearest one that was repeated.", "As the Fermi level rises through the gap, the defect's charge goes from +1 to 0, then −1, then −2. (+1/0) lies 0.85 eV above the valence-band top and 1.44 eV below the conduction-band bottom. (0/−1) lies 1.47 eV above the valence-band top and 0.82 eV below the conduction-band bottom. (−1/−2) lies 2.01 eV above the valence-band top and 0.28 eV below the conduction-band bottom.", "Counting from the valence-band top, the study from r²SCAN's energies, in the same gap, has (+1/0) at 0.93 eV; (0/−1) at 1.53 eV; (−1/−2) at 2.04 eV.", "At a charge of −1, with two unpaired electrons and 57% of the atoms' spin on one Ru, it has 4 P at 2.31 Å, where Ga had 4 P at 2.36 Å. At a charge of 0, with one unpaired electron and 52% of the atoms' spin on one Ru, it has 4 P at 2.29 Å, where Ga had 4 P at 2.36 Å. At a charge of −2, with three unpaired electrons and 57% of the atoms' spin on one Ru, it has 4 P at 2.33 Å, where Ga had 4 P at 2.36 Å. At a charge of +1, it has 4 P at 2.27 Å, where Ga had 4 P at 2.36 Å.", "The defect's own relaxation in HSE06 gained 0.02 eV at +3, 0.02 eV at +2, 0.01 eV at +1, 0.01 eV at 0, 0.00 eV at −1, 0.01 eV at −2 and 0.01 eV at −3.", "At a charge of +1 the defect can capture an electron from the conduction-band bottom, which frees 1.44 eV. The atoms then move, by 2.1 amu^½ Å in mass-weighted distance, and give 0.21 eV to phonons, so the emission peaks at 1.22 eV. Of that relaxation, 0.04 eV is the correction for the cell's size, mostly for the ions' polarisation beyond it. The motion and its forces are only those within the cell. By the forces that set off that motion, the phonons' mean energy is 33 meV, and so the Huang–Rhys factor is 6.5. That makes the band 0.20 eV wide at half its height in the cold, and 0.26 eV at 300 K. The two states' parabolas cross 1.7 eV up, which is the classical barrier to capture without light. Any error in HSE06's gap passes into these energies. Stiff modes rule the phonons' mean energy, so the Huang–Rhys factor is a lower bound. This isn't the light of a transition within Ru's own d or f shells, which wasn't calculated. This hybrid's light, as it's calculated here, wasn't checked against measurement.", "Where Ru has a partly filled d or f shell, its levels are less sure, since its starting structures and spins come from semilocal functionals, and a hybrid too can misplace such a shell. That near the conduction-band bottom, and at so high a charge, (−1/−2) may not lie in the gap at all, given the error of the correction for the cell's size."], "on DD-RSH-CAM": ["Our DFT code then relaxed the perfect cell and eight of the defect's structures in DD-RSH-CAM, on the same lattice. The perfect cell's atoms moved by up to 0.01 Å, which gained 0.01 eV, and the defect's structures were given the same moves beforehand. The valence-band top and the gap of 2.38 eV are DD-RSH-CAM's by our DFT code for the crystal's own cell, whose atoms were relaxed likewise, but on a k-mesh and with its symmetry kept. That widened the gap by 0.01 eV. DD-RSH-CAM's share of exact exchange falls from 100% at short range to 11% at long range, which is the inverse of the crystal's electronic permittivity, and is half way between at 0.4 Å.", "At each structure's end our DFT code searched for a lower electronic state, with the net spin free. The atoms were held in that search, so it can miss a state that is lower only once they have moved. For the states that count it found none more than 0.03 eV lower.", "With r²SCAN, VASP also relaxed the states that are stable or nearly so in a larger supercell, of 96 atoms whose images lie 13.4 Å apart, and corrected them likewise. That changed their energies by −0.22 eV at +1, −0.18 eV at 0, −0.17 eV at −1 and −0.12 eV at −2. DD-RSH-CAM wasn't run in that cell, and its energies at those charges are given the same changes. Any other charge takes the change of the nearest one that was repeated.", "As the Fermi level rises through the gap, the defect's charge goes from +1 to 0, then −1, then −2. (+1/0) lies 0.90 eV above the valence-band top and 1.47 eV below the conduction-band bottom. (0/−1) lies 1.50 eV above the valence-band top and 0.87 eV below the conduction-band bottom. (−1/−2) lies 2.02 eV above the valence-band top and 0.35 eV below the conduction-band bottom.", "Counting from the valence-band top, the study from r²SCAN's energies, in HSE06's gap of 2.3 eV, has (+1/0) at 0.93 eV; (0/−1) at 1.53 eV; (−1/−2) at 2.04 eV. That puts (+1/0) 1.35 eV, (0/−1) 0.75 eV and (−1/−2) 0.25 eV below HSE06's conduction-band bottom.", "At a charge of −1, with two unpaired electrons and 63% of the atoms' spin on one Ru, it has 4 P at 2.31 Å, where Ga had 4 P at 2.37 Å. At a charge of 0, with one unpaired electron and 58% of the atoms' spin on one Ru, it has 4 P at 2.28 Å, where Ga had 4 P at 2.37 Å. At a charge of −2, with three unpaired electrons and 62% of the atoms' spin on one Ru, it has 4 P at 2.34 Å, where Ga had 4 P at 2.37 Å. At a charge of +1, it has 4 P at 2.26 Å, where Ga had 4 P at 2.37 Å.", "The defect's own relaxation in DD-RSH-CAM gained 0.04 eV at +3, 0.03 eV at +2, 0.02 eV at +1, 0.01 eV at 0, 0.01 eV at −1, 0.01 eV at −2 and 0.01 eV at −3.", "At a charge of +1 the defect can capture an electron from the conduction-band bottom, which frees 1.47 eV. The atoms then move, by 2.2 amu^½ Å in mass-weighted distance, and give 0.23 eV to phonons, so the emission peaks at 1.24 eV. Of that relaxation, 0.04 eV is the correction for the cell's size, mostly for the ions' polarisation beyond it. The motion and its forces are only those within the cell. By the forces that set off that motion, the phonons' mean energy is 34 meV, and so the Huang–Rhys factor is 6.8. That makes the band 0.21 eV wide at half its height in the cold, and 0.27 eV at 300 K. The two states' parabolas cross 1.7 eV up, which is the classical barrier to capture without light. Any error in DD-RSH-CAM's gap passes into these energies. Stiff modes rule the phonons' mean energy, so the Huang–Rhys factor is a lower bound. This isn't the light of a transition within Ru's own d or f shells, which wasn't calculated. This hybrid's light, as it's calculated here, wasn't checked against measurement.", "Where Ru has a partly filled d or f shell, its levels are less sure, since its starting structures and spins come from semilocal functionals, and a hybrid too can misplace such a shell."]}, "run_times": ["HSE06 single point, with a search for lower states, in our DFT code, 2 runs (48 atoms): 100 to 222 s each on 8 vCPUs (AMD EPYC).", "HSE06 relaxation, with a search for lower states, in our DFT code, 9 runs (48 atoms): 170 to 426 s each on 8 vCPUs (AMD EPYC, Intel Xeon).", "HSE06 band edges of the host in our DFT code, 2 runs (8 atoms): 13 s each on 16 vCPUs (AMD EPYC).", "HSE06 relaxation of the host's own cell in our DFT code (8 atoms): 9 s on 8 vCPUs (AMD EPYC).", "DD-RSH-CAM single point, with a search for lower states, in our DFT code, 2 runs (48 atoms): 170 to 339 s each on 8 vCPUs (AMD EPYC, Intel Xeon).", "DD-RSH-CAM relaxation, with a search for lower states, in our DFT code, 9 runs (48 atoms): 154 to 796 s each on 8 vCPUs (AMD EPYC, Intel Xeon).", "DD-RSH-CAM band edges of the host in our DFT code, 2 runs (8 atoms): 11 s each on 16 vCPUs (AMD EPYC).", "DD-RSH-CAM relaxation of the host's own cell in our DFT code (8 atoms): 35 s on 8 vCPUs (Intel Xeon).", "HSE06 single point of a reference in our DFT code, 2 runs (2 to 4 atoms): 24 to 35 s each on 8 vCPUs (AMD EPYC).", "r²SCAN single point, with a search for lower states, in our DFT code, 5 runs (48 atoms): 29 to 168 s each on 8 vCPUs (AMD EPYC, Intel Xeon).", "r²SCAN single point of a reference in our DFT code, 2 runs (2 to 4 atoms): 4 to 6 s each on 8 vCPUs (AMD EPYC).", "G₀W₀ of the host in our DFT code (8 atoms): 7 s on 16 vCPUs (AMD EPYC).", "G₀W₀ of a doped supercell in our DFT code (48 atoms): 79 s on 16 vCPUs (Intel Xeon)."]}